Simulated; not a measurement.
{"property": "formation energy and charge levels of a defect in a 2D semiconductor or insulator", "host": "monolayer ZrS₂ (1T)", "formula": "ZrS2", "defect": "an adatom of In", "symbol": "In_ad", "series": ["Adatoms on monolayer ZrS₂, with what is put in changing", "Monolayers with In as an adatom, with the host changing"], "method": "Plane-wave PAW DFT in our DFT code, on a free-standing monolayer that repeats only in its plane, with no symmetry and no vibrations. r²SCAN+rVV10 made 86 rough relaxations in a cell of 36 sites at one k-point, from different sites, remade bonds, random moves and net spins, and from the lowest neutral shapes among 120 relaxations in the learned potential PET-MAD and in another. r²SCAN+rVV10 relaxed the lowest few at each charge in the main cell of 108 sites at Γ, and HSE06, which has no dispersion here, relaxed the lowest few of those, and each charge's shape at the next. r²SCAN+rVV10 also tried HSE06's lowest. rev-vdW-DF2 relaxed only r²SCAN+rVV10's lowest, or failing that HSE06's. Each of these three functionals has its own lattice, which is held. Forces were brought under 0.025 eV/Å. The charges from −2 to +2 were tried. The screened hybrid is a single point on HSE06's structure. It is r²SCAN with a share of exact exchange that follows the sheet's calculated screening, from 9% at short range to 100% at long range. Spin–orbit coupling is only in the values that name it, which are single points with any moment along the normal. Each listed charge's lowest state in the main cell was tested by our DFT code's search for lower electronic states. A charged cell is corrected to a lone defect by our own form of the dielectric-slab correction (after Komsa and others, Phys. Rev. X 4, 031044), with r²SCAN+rVV10's static polarisabilities and the far atoms' potentials.", "lab_check_and_known_error": "This kind missed its lab check for levels, sites and ionisation energies, and passed it for the type of doping. The levels were measured by tunnelling in Mo and W dichalcogenides on substrates, while these sheets are free, and are themselves uncertain by 0.1 to 0.35 eV. With spin–orbit shifts added, HSE06's one-electron levels missed 21 measured depths by 0.30 eV on average (14% of the gap, against a mark of 10%), mostly by being shallower, and ordered 87% of clearly different pairs rightly. Its charge transition levels missed 12 by 0.29 eV (15%), the screened hybrid's by 0.27 (14%), and both ordered only 55% rightly. HSE06 had the measured type of doping in 24 of 26 cases, and the site, shape or spin in 10 of 14, some of them measured on thicker crystals, and two hosts' ionisation energies missed by 3% on average. Before doubtful measurements were set aside those were 25 of 29, 10 of 15 and, for three hosts, 6%. No formation energy was checked against a measurement. In r²SCAN+rVV10, and mostly in Mo and W dichalcogenides, a cell about twice as large moved formation energies and levels by 0.02 eV on average (under 1% of the mean energy or gap), though a shallow carrier's can move by 0.2. In that functional VASP repeated 49 formation energies to 0.02 eV on average (0.7% of their mean size), and 99 levels to under 0.01 eV (0.3% of the gap). In 59 cases from across this kind, a search with three times the starts found an HSE06 state that was over 0.1 eV lower (4% of a typical gap) at 10 of 195 charges, by up to 0.85 eV, though at none in a Mo or W dichalcogenide.", "definitions": "A defect counts as named while its guests stay near their sites and no other atom leaves its own by most of a bond. Other defects of the same atoms, such as swaps, weren't searched in full. Charge transition levels are thermodynamic, between the lowest shapes and spins found at each charge, and include the weakly screened energy of charging a sheet in vacuum. Of the band gaps, only the screened hybrid's and G₀W₀'s have that energy too, so a level just beyond another method's edge (a negative depth) can be inside a free sheet's gap. The screened hybrid's depths can be a few tenths of an eV too large, as its gap is mostly wider than G₀W₀'s and lacks spin–orbit coupling. A substrate or a dielectric would narrow the gap, and make donors and acceptors shallower. A carrier spreads over the cell if its mean weight on the outer half of the atoms is over 60% of that on all. A charge that is only such a carrier isn't counted, and a method that doesn't hold a charge has no value for its levels. A defect that is positive at mid-gap acts as a donor, and one that is negative as an acceptor, while a neutral one may still be a deep trap. There two charges are given where a level lies within 0.1 eV, and a neutral defect's spread carrier counts as given up. The screening length is 2π times the in-plane polarisability. One-electron levels are Kohn–Sham eigenvalues above that method's valence band, aligned by the far atoms with no charge correction. They're among the ten bands on either side of the last filled one, less those that spread over the cell. Without spin or spin–orbit coupling each holds two electrons. HSE06's solid reservoirs have r²SCAN+rVV10's cells, which are scaled to its own minimum unless they hold layers, chains or molecules. In a limit that is rich in one of the host's elements, the monolayer sets the other's, and no further compound is considered. A method in which the monolayer is unstable against its elements has no such limits. Heights count from the bent sheet, and nearest atoms are in Å from the defect's middle, with z along the normal. Moments are Hirshfeld's. A small v is a vacancy.", "notes": ["In_ad(+2) is counted, in r²SCAN+rVV10 and the runs that start from it, with another shape. There: One In lies 1.62 Å beyond the sheet's outer plane of atoms, in line with a site of S on the sheet's far side along the normal, with 3 S at 2.61 Å. The sheet bends by 0.2 Å across the cell.", "At the charge -2, r²SCAN+rVV10 didn't hold a further electron at the defect.", "In the screened hybrid the charge +2 isn't listed as stable, since it's the lowest only at Fermi levels where the perfect sheet itself traps carriers, or within 0.05 eV of those."], "host_values": {"lattice_constants_Å": {"HSE06": [3.678], "r²SCAN+rVV10": [3.678], "rev-vdW-DF2": [3.664]}, "bonds_in_HSE06_Å": {"Zr–S": [2.56]}, "band_gap_eV": {"HSE06": 2.05, "screened hybrid": 2.86, "r²SCAN+rVV10": 1.54, "rev-vdW-DF2": 1.14, "r²SCAN+rVV10 with spin–orbit coupling": 1.49, "G₀W₀ from r²SCAN, on HSE06's structure": 2.77}, "valence_band_from_the_vacuum_eV": {"HSE06": -7.11, "screened hybrid": -7.51, "r²SCAN+rVV10": -6.8, "rev-vdW-DF2": -6.59, "r²SCAN+rVV10 with spin–orbit coupling": -6.76}, "static_screening_length_in_r²SCAN+rVV10_Å": 122.3, "carriers_trapped_by_the_perfect_sheet": {"about": "In the same cells and methods, the sheet with no defect was searched for a pair of holes or of electrons that traps itself, from joined atoms and broken bonds, and in HSE06 for a single carrier, from a few distortions. A positive depth means that they are lower trapped than in the band, and a negative one that the state is metastable. No barrier to trapping was calculated, and none of this was checked against a measurement.", "states": [{"carriers": "two holes", "structure_in_HSE06": "Of the host's atoms, these have drawn together: S–S from 3.68 to 2.08 Å. Of the host's atoms, these have drawn apart: S–Zr from 2.56 to 3.67 Å (×2). The sheet bends by 0.3 Å across the cell.", "transition": "(+2/0)", "above_the_valence_band_eV": {"HSE06": -0.04, "screened hybrid": 0.24, "r²SCAN+rVV10": -0.44}}]}, "formation_energy_eV_per_formula_unit": {"HSE06": -5.29, "r²SCAN+rVV10": -5.19, "rev-vdW-DF2": -4.7}}, "formation_energy_when_neutral_eV": {"caution": "Some of these results are doubtful; see the notes after them.", "from solid In (I4/mmm)": {"HSE06": 0.22, "r²SCAN+rVV10": 0.13, "rev-vdW-DF2": -0.14}, "notes_on_the_results": {"caution": ["A carrier spreads over the cell, so this value depends on the cell's size. In r²SCAN+rVV10 it moves by +0.07 eV from Γ to the zone's boundary."]}}, "energy_released_as_the_free_neutral_atom_joins_the_sheet_eV": {"HSE06": 2.09, "r²SCAN+rVV10": 2.52, "rev-vdW-DF2": 2.56}, "charge_with_the_Fermi_level_at_mid_gap": {"HSE06": "+1", "screened hybrid": "+1", "r²SCAN+rVV10": "+1", "rev-vdW-DF2": "+1"}, "charges_stable_within_the_gap": {"HSE06": [1, 0], "screened hybrid": [1, 0, -1]}, "charge_transition_levels": [{"transition": "(+2/+1)", "from_the_vacuum_eV": {"HSE06": -7.35, "screened hybrid": -7.31, "r²SCAN+rVV10": -7.24, "r²SCAN+rVV10 with spin–orbit coupling": -7.23}, "above_the_valence_band_eV": {"HSE06": -0.24, "screened hybrid": 0.2, "r²SCAN+rVV10": -0.44, "r²SCAN+rVV10 with spin–orbit coupling": -0.47}, "below_the_conduction_band_eV": {"HSE06": 2.3, "screened hybrid": 2.66, "r²SCAN+rVV10": 1.97, "r²SCAN+rVV10 with spin–orbit coupling": 1.97}, "notes_on_the_results": {"caution": ["In HSE06 and the screened hybrid the perfect sheet's own level for trapped holes is deeper than this one or within 0.2 eV of it, so in this step the defect holds them little better, if at all. At the charge +2, r²SCAN+rVV10 has another shape or spin than HSE06, and rev-vdW-DF2 starts from that."]}}, {"transition": "(+1/0)", "caution": "Some of these results are doubtful; see the notes after them.", "from_the_vacuum_eV": {"HSE06": -5.31, "screened hybrid": -5.32, "r²SCAN+rVV10": -5.48, "rev-vdW-DF2": -5.66, "r²SCAN+rVV10 with spin–orbit coupling": -5.48}, "above_the_valence_band_eV": {"HSE06": 1.8, "screened hybrid": 2.19, "r²SCAN+rVV10": 1.32, "rev-vdW-DF2": 0.94, "r²SCAN+rVV10 with spin–orbit coupling": 1.28}, "below_the_conduction_band_eV": {"HSE06": 0.25, "screened hybrid": 0.67, "r²SCAN+rVV10": 0.21, "rev-vdW-DF2": 0.2, "r²SCAN+rVV10 with spin–orbit coupling": 0.21}, "notes_on_the_results": {"caution": ["A carrier spreads over the cell, so this is a shallow, band-like level whose depth is mostly set by the cell's size, above all in the screened hybrid. In r²SCAN+rVV10 it moves by +0.06 eV from Γ to the zone's boundary."]}}, {"transition": "(0/-1)", "caution": "Some of these results are doubtful; see the notes after them.", "from_the_vacuum_eV": {"HSE06": -4.96, "screened hybrid": -4.96}, "above_the_valence_band_eV": {"HSE06": 2.15, "screened hybrid": 2.54}, "below_the_conduction_band_eV": {"HSE06": -0.1, "screened hybrid": 0.31}, "notes_on_the_results": {"caution": ["A carrier spreads over the cell at one of the two charges, so this value depends on the cell's size."]}}], "agreement_of_the_methods": "HSE06, r²SCAN+rVV10 and rev-vdW-DF2 disagree on the sign of the formation energy from the elements, and span 0.36 eV, or 164% of the largest. HSE06, screened hybrid, r²SCAN+rVV10 and rev-vdW-DF2 agree on its charge at mid-gap. From the vacuum, the 3 functionals' (+2/+1) levels span 0.11 eV, or 5% of HSE06's gap. From the vacuum, the 4 functionals' (+1/0) levels span 0.35 eV, or 17% of HSE06's gap. From the vacuum, the 2 functionals' (0/-1) levels span 0.00 eV, or 0% of HSE06's gap.", "states": [{"charge": 2, "method": "HSE06", "net_spin_μB": 1, "structure": "One In lies 1.63 Å beyond the sheet's outer plane of atoms, in line with a site of Zr along the normal, with 3 S at 2.61 Å and 1 Zr at 3.43 Å. The sheet bends by 0.2 Å across the cell.", "largest_moments_μB": ["In 0.56", "S 0.09", "S 0.09", "S 0.09"], "Bader_charges_e": ["In +1.08"], "one_electron_levels_in_the_gap_eV": {"HSE06": ["1.00: down, empty, 49% on In, 43% on S, 7% on Zr"], "r²SCAN+rVV10 with spin–orbit coupling": ["0.51: empty"]}, "charge_correction_eV": 2.04, "nearest_atoms": ["In 0.00 0.00 2.86", "S 1.75 -1.00 1.21", "S -1.74 -1.00 1.20", "S 0.00 2.02 1.21", "Zr 0.01 0.01 -0.57"], "next_states_found": [{"higher_by_eV": {"HSE06": 0.0}, "net_spin_μB": 1, "structure": "One In lies 1.61 Å beyond the sheet's outer plane of atoms, in line with a site of S on the sheet's far side along the normal, with 3 S at 2.61 Å. The sheet bends by 0.2 Å across the cell."}]}, {"charge": 1, "method": "HSE06", "net_spin_μB": 0, "structure": "One In lies 2.14 Å beyond the sheet's outer plane of atoms, in line with a site of S on the sheet's far side along the normal, with 3 S at 2.98 Å.", "Bader_charges_e": ["In +0.80"], "one_electron_levels_in_the_gap_eV": {"HSE06": [], "r²SCAN+rVV10 with spin–orbit coupling": []}, "charge_correction_eV": 0.59, "nearest_atoms": ["In 0.00 0.00 3.48", "S -0.01 -2.08 1.35", "S 1.80 1.04 1.34", "S -1.81 1.04 1.35", "Zr 1.86 -1.07 -0.17", "Zr -0.01 2.15 -0.17", "Zr -1.87 -1.07 -0.17"], "next_states_found": [{"higher_by_eV": {"HSE06": 0.02}, "net_spin_μB": 0, "structure": "One In lies 2.18 Å beyond the sheet's outer plane of atoms, in line with a site of Zr along the normal, with 3 S at 3.00 Å and 1 Zr at 3.83 Å. The sheet bends by 0.1 Å across the cell."}]}, {"charge": 0, "method": "HSE06", "net_spin_μB": 1, "structure": "One In lies 2.06 Å beyond the sheet's outer plane of atoms, in line with a site of S on the sheet's far side along the normal, with 3 S at 2.92 (×2) and 2.94 Å.", "Bader_charges_e": ["In +0.77"], "electrons_spread_over_the_cell": 1, "one_electron_levels_in_the_gap_eV": {"HSE06": [], "r²SCAN+rVV10 with spin–orbit coupling": []}, "nearest_atoms": ["In 0.00 0.00 3.40", "S 1.78 1.04 1.35", "S -0.02 -2.08 1.35", "S -1.83 1.05 1.34", "Zr 1.84 -1.07 -0.17", "Zr -0.02 2.15 -0.17", "Zr -1.88 -1.07 -0.16"], "next_states_found": [{"higher_by_eV": {"HSE06": 0.02}, "net_spin_μB": 1, "structure": "One In lies 2.10 Å beyond the sheet's outer plane of atoms, in line with a site of Zr along the normal, with 3 S at 2.95 Å and 1 Zr at 3.75 Å."}]}, {"charge": -1, "method": "HSE06", "net_spin_μB": 2, "structure": "One In lies 2.05 Å beyond the sheet's outer plane of atoms, in line with a site of Zr along the normal, with 3 S at 2.89 and 2.91 (×2) Å and 1 Zr at 3.69 Å.", "largest_moments_μB": ["Zr 0.11", "Zr 0.09", "Zr 0.09", "Zr 0.08", "Zr 0.08", "Zr 0.08", "Zr 0.08"], "Bader_charges_e": ["In +0.71"], "one_electron_levels_in_the_gap_eV": {"HSE06": ["1.86 (×2): up, filled, 60% on Zr, 39% on S"]}, "charge_correction_eV": 0.32, "nearest_atoms": ["In 0.00 0.00 3.38", "S -1.77 -1.02 1.33", "S 1.78 -1.02 1.32", "S 0.00 2.05 1.32", "Zr 0.00 0.00 -0.32"]}], "lowest_neutral_shapes_of_the_search": [{"method": "r²SCAN+rVV10, roughly, in the small cell", "above_the_lowest_eV": 0.0, "net_spin_μB": 1, "structure": "One In lies 2.00 Å beyond the sheet's outer plane of atoms, in line with a site of S on the sheet's far side along the normal, with 3 S at 2.87 and 2.89 (×2) Å."}, {"method": "r²SCAN+rVV10, roughly, in the small cell", "above_the_lowest_eV": 0.02, "net_spin_μB": 1, "structure": "One In lies 2.06 Å beyond the sheet's outer plane of atoms, in line with a site of Zr along the normal, with 3 S at 2.88 and 2.91 (×2) Å and 1 Zr at 3.69 Å."}], "run_times": ["r²SCAN+rVV10 single point in our DFT code (36 atoms): 11 s on 4 vCPUs (AMD EPYC).", "r²SCAN+rVV10 rough relaxations of the search, up to eight in turn, in our DFT code, 16 runs (37 atoms): 26 to 2,219 s each on 4 vCPUs (AMD EPYC 9755).", "relaxations with a learned potential, and not DFT (37 atoms): 5 s on one shared H100.", "relaxations with the learned potential PET-MAD, and not DFT (37 atoms): 93 s on 16 vCPUs (Intel Xeon).", "r²SCAN+rVV10 single point in our DFT code, 5 runs (108 to 109 atoms): 29 to 144 s each on 16 vCPUs (AMD EPYC, AMD EPYC 9755).", "r²SCAN+rVV10 relaxation in our DFT code, 12 runs (109 atoms): 84 to 393 s each on 16 vCPUs (AMD EPYC 9755, Intel Xeon 6975P-C, Intel Xeon Platinum 8488C).", "HSE06 single point in our DFT code (108 atoms): 15 s on one H200.", "HSE06 relaxation in our DFT code, 9 runs (109 atoms): 12 to 25 s each on one H100.", "HSE06 search for a lower electronic state in our DFT code, 7 runs (109 atoms): 26 to 40 s each on one H100.", "r²SCAN+rVV10 search for a lower electronic state in our DFT code, 6 runs (109 atoms): 232 to 517 s each on 16 vCPUs (AMD EPYC 9755, Intel Xeon 6975P-C, Intel Xeon Platinum 8488C).", "screened hybrid single point in our DFT code (108 atoms): 24 s on one H100.", "screened hybrid single point with a search for a lower electronic state in our DFT code, 4 runs (109 atoms): 42 to 130 s each on one H100.", "rev-vdW-DF2 single point in our DFT code (108 atoms): 21 s on 16 vCPUs (AMD EPYC).", "rev-vdW-DF2 relaxation with a search for a lower electronic state in our DFT code, 4 runs (109 atoms): 73 to 480 s each on 16 vCPUs (AMD EPYC 9755, Intel Xeon 6975P-C, Intel Xeon Platinum 8259CL).", "r²SCAN+rVV10 spin–orbit single point in our DFT code (108 atoms): 16 s on one H200.", "r²SCAN+rVV10 spin–orbit single point with a search for a lower electronic state in our DFT code, 3 runs (109 atoms): 17 to 31 s each on one H100."]}